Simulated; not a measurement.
{"formula": "ZnSiO3", "space_group": "C2/c", "property": "point defect", "of": {"defect": "Cl on O's site", "site": ["O", "8f", 0.1207, 0.2606, 0.1253]}, "method": {"name": "HSE06 supercell at one k-point, with the atoms held where r²SCAN left them after a search in PBEsol, and corrected for its size", "program": "VASP 6.6.1, with our DFT code for the band gap and the permittivities, and pydefect 0.10.1 for the correction", "known_error": "Twenty donors' levels were 0.13 eV from measured ones on average, but the eight deeper than 0.1 eV were 0.3 off and the worst 1.2."}, "notes": ["Only the nearest neighbours are listed, so longer bonds may be left out.", "The remaining notes are on the crystal's structure and ground state.", "The measured crystal that matches it was made under high pressure, and may be only metastable at normal pressure.", "The gap in r²SCAN is typically 20 to 30% too narrow, by our tests."], "caution": "Some of these results are doubtful; see the notes after them.", "values": {"host_band_gap_eV": 5.54, "stable_charges": null, "transition_levels": [{"charges": "+1/-1", "above_valence_band_eV": null, "below_conduction_band_eV": null}]}, "structure": {"cell": {"a": 9.8, "b": 9.204, "c": 5.294, "beta": 111.72}, "sites": [["Zn", "4e", 0, 0.109, 0.25], ["Zn", "4e", 0, 0.766, 0.25], ["Si", "8f", 0.1976, 0.4154, 0.2334], ["O", "8f", 0.1207, 0.2606, 0.1253], ["O", "8f", 0.1231, 0.0865, 0.644], ["O", "8f", 0.1448, 0.4735, 0.4737]], "relaxed_in": "r²SCAN", "starting_structure": "a measured one from the Crystallography Open Database"}, "ground_state": {"method": "r²SCAN", "program": "our DFT code", "energy_above_hull_meV_per_atom": 28, "magnetic_order": "none"}, "notes_on_the_results": {"notes": ["Charges from +1 to −1 were calculated, in a supercell of 80 atoms whose images lie 9.8 Å apart. There, at one mean-value k-point, away from Γ, VASP relaxed eleven defect structures with PBEsol, and then, with r²SCAN, the best at each charge that the defect held. A relaxation stops, often at its first step in the second functional, once it is predicted to gain under 4 meV more in the first or 8 meV in the second, and that gain is counted. One that runs out of steps may have up to 50 meV left. The size correction (after Kumagai and Oba) uses a static permittivity of 6.1 to 9.9 by axis. Of three sites it is on the one that is lowest at a charge of +1, by 0.24 and 1.07 eV in PBEsol. Its other charges were started only there, and on another site its levels may differ.", "VASP then ran HSE06 on three of the defect's structures and on the perfect cell, with the atoms held. Those are the states that were stable in r²SCAN or might become so, and the hybrid hasn't tested any other charge. The valence-band top is the perfect cell's highest level, moved by r²SCAN's step from its k-point to the true top, and the gap of 5.5 eV is HSE06's by our DFT code.", "As the Fermi level rises through the gap, the defect's charge seems to go from +1 to −1. (+1/−1) isn't settled: at a charge of 0, the study in r²SCAN, with self-interaction taken out, traps its electron, and the hybrid binds it less than that study does, and by under 0.6 eV if at all, on a structure from that study. Whatever that state's energy, the charges +1 and −1 cross 4.94 eV above the valence-band top and 0.60 eV below the conduction-band bottom, so the donor level is at least that deep. The charge of −1 may not be stable at all, since the state at a charge of 0 may lie lower.", "Counting from the valence-band top, the study from r²SCAN's energies, in the same gap, has (+1/0) at 4.80 eV; (0/−1) unsettled at 5.02 eV. That study's energy at a charge of 0 isn't plain r²SCAN's, whose self-interaction tends to spread a carrier. The trapped electron's energy is taken from its orbital, as calculated in the same structure without that carrier.", "At a charge of +1, it has 1 Si at 2.09 Å and 2 Zn at 2.32 to 2.53 Å, where O had 1 Si at 1.61 Å and 2 Zn at 1.91 to 2.09 Å, and lies 0.3 Å off the site. At a charge of −1, it has 2 Zn at 2.33 to 2.36 Å, 1 Si at 2.72 Å and 2 O at 2.73 to 2.82 Å, where O had 1 Si at 1.61 Å, 2 Zn at 1.91 to 2.09 Å and 2 O at 2.61 to 2.64 Å, and lies 0.7 Å off the site, and one Si atom has moved 0.9 Å away from the defect's site.", "With self-interaction taken out, the study in r²SCAN traps an electron 0.74 eV from the conduction-band bottom, at a charge of 0. Methods can differ by half an eV or more on such a carrier, even on one structure.", "These further numbers aren't settled. A state at a charge of 0 isn't counted, since a carrier is bound less than in r²SCAN with its self-interaction taken out. If it is counted, then by HSE06's own states, at +1, 0 and −1, the metastable (+1/0) lies 0.07 eV below the conduction-band bottom.", "HSE06 often makes so wide a gap too narrow, by a few tenths of an eV or, in the widest, by over 2 eV, so levels may lie further from one edge or both than is given, and one just inside the true gap may be missed."]}, "run_times": {"this_property": ["Our DFT code, r²SCAN single point (20 atoms, 45 k-points): 14 s on 4 vCPUs (Intel Xeon Platinum 8259CL).", "Our DFT code, HSE06 single point with band energies (20 atoms, 24 k-points, bands at 1 k-point): 40 s on 16 vCPUs (AMD EPYC).", "Our DFT code, r²SCAN single point with band energies (20 atoms, 90 k-points, bands at 4 k-points): 15 s on 4 vCPUs (AMD EPYC).", "Our DFT code, r²SCAN DFPT Γ-point phonons, permittivity and Born charges with their ground state (20 atoms, 45 k-points, further k-points of its own for the field's response): 4 s on one H100 GPU.", "pydefect, finite-size charge corrections, 15 runs: 2 to 4 s each on 4 vCPUs (AMD EPYC), summing to 38 s.", "Its runs, timed or not, include those on the perfect crystal, and the semilocal search for the defect's structures."]}}